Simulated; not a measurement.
{"material": "amorphous Hf₀.₇Y₀.₃O₁.₁₃N₀.₄₈ on monolayer WSe₂", "family": "amorphous insulators on monolayer channels", "design": {"channel": "WSe2", "host": "Hf", "guest": "Y", "share": 0.3, "nitrogen": 0.3}, "what": "one periodic stack of amorphous Hf₀.₇Y₀.₃O₁.₁₃N₀.₄₈ and monolayer WSe₂, with two interfaces", "formula": "Hf33W12Y14H8N24O55Se24", "method": "A stack is periodic, with one perfect trigonal prismatic sheet of 12 formula units between the two faces of a film of the insulator. The film was melted and quenched alone by the learned potential PET-MAD, with every mass set to 25 u, and four hydrogens on each face, which extra anions balance (two H₂O in an oxide). Restraints kept it within 21 Å, the anions apart, and each hydrogen on an anion near its face. That potential, with D3's dispersion, laid the sheet on the film and set the stack's height. Then r²SCAN+rVV10 relaxed its atoms for up to about eight steps at Γ, and r²SCAN at one other k-point lined up the sheet and the film's middle by the potentials at their atoms. The insulator's edges are medians over 6 cells of the glass alone, which PET-MAD quenched and r²SCAN relaxed. They are from PBE0 with 1/ε∞ of exact exchange, in one snapshot of PET-MAD's zero-point and 300 K vibrations. The sheet is cut from the 2H crystal, as r²SCAN+rVV10 relaxes that. Its edges are the free sheet's in HSE06, each moved as spin–orbit coupling moves r²SCAN's. The code is our DFT code, but for the crystal, the spin–orbit shifts and the glass's ε∞, which are VASP's.", "check_against_measurements": {"summary": "This method failed its check, against 20 barriers for holes by photoemission on MoS₂ and WS₂ of one or more layers. A change of insulator was 1.31 eV off (root mean square), where 0.5 was allowed and predicting no change gives 1.28. The values were 1.0 eV off, and the worst, one each of TiO₂ and ZnO, 2.5 eV. Three changes of channel on silica were 0.95 eV off, against 0.57. Six conduction edges by internal photoemission were from 0.4 eV too low to 1.4 eV too high. These figures are from before hydrogen was tethered to the anions in the melt. The channel's gap, which the barrier for electrons subtracts, is unchecked, as are the density, the permittivity and the bonds.", "properties": {}}, "caveats": ["The barriers rest on the dipoles of the film's faces, which the potential and the assumed amount of hydrogen set, and the standard errors leave that out. The potential feels no long-range field, and nothing keeps a film unpolarised. So a stack's barriers are for the film's middle, between faces whose own can differ by 2 eV. An insulator that is grown on a sheet may meet it quite differently, and its screening of the sheet's gap isn't included.", "A stack has a gap if r²SCAN gives it over 0.3 eV at its one k-point. The others are averaged in, and the mean is unsound if they are the majority.", "By our own rule, a cell is partly crystallised if its cations' strongest Bragg peak is over half a perfect crystal's. Glassy ones have 0.15 to 0.4 of it, and some lie between.", "The hybrid's gaps of these glasses can miss those of real films by about 2 eV either way. Silica's is 9.9 eV against a measured 8.9 (Afanas'ev and Stesmans, 2000).", "The quick quench leaves defects in some films, such as molecules of water, or silicon with under four anions."], "this_stack": {"electron_barrier_ev": 1.146, "hole_barrier_ev": 1.31, "r2scan_gap_at_one_k_point_ev": 2.298}, "mean_of_all_stacks": {"electron_barrier_ev": 1.476, "hole_barrier_ev": 0.987, "percent_with_a_gap": 100.0}, "partly_crystallised": false, "strongest_bragg_peak_of_the_cations": 0.253, "closest_pair_across_without_hydrogen": {"atoms": "Se–O", "angstrom": 3.13}, "hydrogens_on_no_anion": 0, "oxygens_with_two_or_more_hydrogens": 1, "quench_ps": 13.8, "structure_from_learned_potential": {"lattice_angstrom": [[11.424, 0.0, 0.0], [-5.712, 9.894, 0.0], [0.0, 0.0, 24.726]], "sites_fractional": [["W", 0.161, 0.6529, 0.0685], ["Se", 0.825, 0.3199, 0.0008], ["Se", 0.8246, 0.3179, 0.1344], ["W", 0.3248, 0.9863, 0.0677], ["Se", 0.9911, 0.6517, 0.0035], ["Se", 0.9924, 0.6563, 0.1333], ["W", 0.1575, 0.1529, 0.0677], ["Se", 0.8237, 0.8193, 0.9999], ["Se", 0.8243, 0.8202, 0.1353], ["W", 0.3245, 0.4861, 0.0683], ["Se", 0.9913, 0.1529, 0.0003], ["Se", 0.9913, 0.1522, 0.1356], ["W", 0.4908, 0.8193, 0.068], ["Se", 0.1587, 0.4863, 0.0007], ["Se", 0.158, 0.4853, 0.1361], ["W", 0.4915, 0.3195, 0.0679], ["Se", 0.1587, 0.9868, 0.9999], ["Se", 0.1579, 0.9869, 0.1347], ["W", 0.6579, 0.6531, 0.068], ["Se", 0.325, 0.3199, 0.0006], ["Se", 0.3245, 0.3188, 0.1351], ["W", 0.8248, 0.9862, 0.0677], ["Se", 0.4909, 0.6524, 0.0007], ["Se", 0.4914, 0.6531, 0.1353], ["W", 0.6574, 0.1521, 0.0675], ["Se", 0.3245, 0.8191, 0.0007], ["Se", 0.3249, 0.8204, 0.1359], ["W", 0.8219, 0.4844, 0.0682], ["Se", 0.4912, 0.1529, 0.0001], ["Se", 0.4915, 0.1524, 0.1347], ["W", 0.9909, 0.823, 0.0674], ["Se", 0.6578, 0.4862, 0.0007], ["Se", 0.6573, 0.4863, 0.1356], ["W", 0.9924, 0.3191, 0.068], ["Se", 0.6574, 0.9855, 0.0003], ["Se", 0.658, 0.986, 0.1349], ["Hf", 0.4848, 0.4684, 0.3271], ["O", 0.8087, 0.5102, 0.4931], ["Y", 0.8587, 0.8147, 0.7695], ["Hf", 0.3539, 0.9414, 0.797], ["Hf", 0.1465, 0.0422, 0.822], ["N", 0.3997, 0.0787, 0.7312], ["O", 0.9518, 0.9419, 0.8474], ["O", 0.1157, 0.5028, 0.3132], ["O", 0.6811, 0.2582, 0.2795], ["O", 0.8545, 0.8876, 0.2827], ["O", 0.311, 0.3268, 0.2821], ["O", 0.0384, 0.7385, 0.8846], ["Hf", 0.4577, 0.0404, 0.6564], ["O", 0.5644, 0.608, 0.4947], ["O", 0.0089, 0.3174, 0.3905], ["O", 0.0489, 0.5413, 0.422], ["N", 0.4744, 0.2141, 0.6173], ["Y", 0.1834, 0.7431, 0.3112], ["Hf", 0.0682, 0.6899, 0.8142], ["O", 0.2736, 0.471, 0.7113], ["O", 0.6597, 0.9993, 0.3328], ["Hf", 0.4882, 0.7724, 0.338], ["O", 0.7977, 0.9634, 0.7493], ["N", 0.0744, 0.2909, 0.6163], ["O", 0.3627, 0.5699, 0.3312], ["O", 0.2628, 0.9077, 0.6327], ["Y", 0.8902, 0.379, 0.3167], ["N", 0.2602, 0.3663, 0.3903], ["O", 0.9449, 0.8892, 0.683], ["Y", 0.0867, 0.1686, 0.4297], ["Hf", 0.8042, 0.8791, 0.456], ["Hf", 0.6096, 0.9172, 0.7311], ["Hf", 0.6565, 0.5255, 0.536], ["N", 0.3019, 0.5597, 0.4709], ["N", 0.0782, 0.1265, 0.3342], ["Y", 0.3087, 0.3342, 0.768], ["O", 0.3347, 0.0888, 0.2545], ["O", 0.5079, 0.0045, 0.5765], ["O", 0.7983, 0.3864, 0.3935], ["O", 0.013, 0.473, 0.5175], ["O", 0.9188, 0.5087, 0.2393], ["O", 0.7559, 0.1792, 0.5809], ["N", 0.7839, 0.6221, 0.7013], ["O", 0.5421, 0.467, 0.4038], ["Hf", 0.8024, 0.2729, 0.6535], ["O", 0.2889, 0.7327, 0.3835], ["Y", 0.296, 0.9625, 0.4301], ["O", 0.991, 0.2422, 0.4969], ["O", 0.434, 0.8397, 0.67], ["Y", 0.4959, 0.0642, 0.3038], ["N", 0.5878, 0.5504, 0.6125], ["Hf", 0.2112, 0.5234, 0.391], ["O", 0.8749, 0.5537, 0.7936], ["O", 0.6675, 0.5191, 0.2927], ["O", 0.2351, 0.2303, 0.8528], ["Hf", 0.5931, 0.4014, 0.6557], ["O", 0.6632, 0.8231, 0.6522], ["N", 0.5564, 0.8181, 0.4164], ["Y", 0.5853, 0.2977, 0.4165], ["O", 0.6839, 0.6514, 0.8081], ["O", 0.2582, 0.9529, 0.3391], ["Hf", 0.0226, 0.1313, 0.5622], ["Hf", 0.2668, 0.1364, 0.3289], ["O", 0.3005, 0.036, 0.5159], ["O", 0.1011, 0.5758, 0.7433], ["O", 0.702, 0.2007, 0.4736], ["O", 0.8622, 0.0147, 0.6072], ["Hf", 0.4886, 0.7414, 0.4913], ["Hf", 0.7873, 0.7415, 0.6386], ["N", 0.8603, 0.6996, 0.57], ["Hf", 0.6567, 0.0201, 0.4207], ["N", 0.1285, 0.7092, 0.5605], ["Hf", 0.2936, 0.6062, 0.7745], ["O", 0.9811, 0.9846, 0.4957], ["Hf", 0.1085, 0.4399, 0.6682], ["O", 0.2612, 0.1265, 0.4122], ["O", 0.8091, 0.7473, 0.3994], ["O", 0.47, 0.2642, 0.3383], ["O", 0.5134, 0.0727, 0.3972], ["O", 0.6058, 0.6929, 0.32], ["O", 0.2561, 0.5858, 0.6153], ["N", 0.2459, 0.2907, 0.5139], ["O", 0.9402, 0.2819, 0.7075], ["O", 0.941, 0.2277, 0.2837], ["N", 0.5232, 0.3244, 0.5073], ["O", 0.4012, 0.8434, 0.2855], ["Hf", 0.1676, 0.675, 0.4826], ["Y", 0.9624, 0.1003, 0.6926], ["Hf", 0.3846, 0.4257, 0.4575], ["O", 0.5864, 0.3131, 0.8116], ["Hf", 0.8708, 0.0453, 0.3211], ["Hf", 0.909, 0.543, 0.7106], ["Y", 0.1734, 0.4315, 0.5444], ["N", 0.146, 0.0741, 0.5989], ["O", 0.3054, 0.0309, 0.8496], ["N", 0.9625, 0.4883, 0.6405], ["Hf", 0.3222, 0.7913, 0.5908], ["N", 0.7263, 0.3624, 0.7092], ["Hf", 0.6667, 0.9572, 0.5864], ["N", 0.6879, 0.926, 0.5065], ["Hf", 0.5986, 0.1844, 0.7601], ["Hf", 0.9302, 0.5589, 0.5675], ["N", 0.0941, 0.7918, 0.4574], ["Hf", 0.793, 0.7118, 0.3176], ["Hf", 0.3273, 0.1926, 0.5565], ["O", 0.2681, 0.7418, 0.8201], ["O", 0.9539, 0.6716, 0.3278], ["O", 0.5044, 0.4198, 0.7242], ["Y", 0.0853, 0.8816, 0.5416], ["Hf", 0.6068, 0.2117, 0.5478], ["N", 0.1052, 0.8565, 0.7737], ["Y", 0.9098, 0.6283, 0.4173], ["O", 0.2847, 0.4732, 0.8211], ["O", 0.3594, 0.8204, 0.5018], ["N", 0.4918, 0.7088, 0.7492], ["N", 0.5563, 0.0031, 0.7937], ["Hf", 0.6707, 0.492, 0.7768], ["N", 0.1408, 0.1259, 0.7475], ["N", 0.8463, 0.0324, 0.4066], ["N", 0.6513, 0.0941, 0.6865], ["Y", 0.1665, 0.9841, 0.6893], ["Y", 0.4597, 0.6374, 0.6552], ["O", 0.489, 0.7597, 0.5755], ["O", 0.7231, 0.3944, 0.5902], ["Hf", 0.9099, 0.3432, 0.4548], ["Hf", 0.1459, 0.3213, 0.3112], ["H", 0.8946, 0.451, 0.2071], ["H", 0.6506, 0.3241, 0.278], ["H", 0.3625, 0.1578, 0.2272], ["H", 0.8527, 0.5383, 0.2408], ["H", 0.0034, 0.7098, 0.9205], ["H", 0.545, 0.6771, 0.7732], ["H", 0.9025, 0.9798, 0.8644], ["H", 0.2335, 0.306, 0.8695]]}, "structure_after_r2scan": {"lattice_angstrom": [[11.424, 0.0, 0.0], [-5.712, 9.894, 0.0], [0.0, 0.0, 24.726]], "sites_fractional": [["W", 0.0751, 0.6648, 0.0649], ["Se", 0.7426, 0.3319, 0.9965], ["Se", 0.7405, 0.3291, 0.1307], ["W", 0.2417, 0.9977, 0.0639], ["Se", 0.9069, 0.6647, 0.9982], ["Se", 0.9083, 0.6665, 0.1321], ["W", 0.0758, 0.1646, 0.0641], ["Se", 0.7418, 0.8318, 0.9967], ["Se", 0.7419, 0.8316, 0.1322], ["W", 0.2415, 0.4978, 0.0645], ["Se", 0.9085, 0.1645, 0.9968], ["Se", 0.9091, 0.1644, 0.1319], ["W", 0.4088, 0.8311, 0.0648], ["Se", 0.0754, 0.4988, 0.9969], ["Se", 0.075, 0.4977, 0.1324], ["W", 0.4089, 0.3323, 0.0634], ["Se", 0.076, 0.9982, 0.9961], ["Se", 0.0765, 0.9989, 0.132], ["W", 0.5755, 0.6646, 0.0643], ["Se", 0.2416, 0.3321, 0.9964], ["Se", 0.2422, 0.331, 0.1318], ["W", 0.7414, 0.9978, 0.0644], ["Se", 0.4084, 0.6644, 0.997], ["Se", 0.4087, 0.664, 0.1321], ["W", 0.575, 0.1632, 0.0633], ["Se", 0.2424, 0.8306, 0.9972], ["Se", 0.2419, 0.8319, 0.1324], ["W", 0.7408, 0.4978, 0.0647], ["Se", 0.4085, 0.1644, 0.9958], ["Se", 0.4096, 0.1658, 0.1299], ["W", 0.909, 0.8332, 0.0645], ["Se", 0.576, 0.4987, 0.9963], ["Se", 0.5742, 0.4977, 0.1321], ["W", 0.9094, 0.3315, 0.0643], ["Se", 0.5746, 0.9962, 0.9963], ["Se", 0.5751, 0.9981, 0.1321], ["Hf", 0.5068, 0.4643, 0.3291], ["O", 0.8322, 0.5091, 0.4927], ["Y", 0.8826, 0.8085, 0.7697], ["Hf", 0.3777, 0.9393, 0.7994], ["Hf", 0.1693, 0.0392, 0.8234], ["N", 0.4237, 0.0767, 0.7331], ["O", 0.9738, 0.9321, 0.8491], ["O", 0.1391, 0.5048, 0.3123], ["O", 0.6998, 0.2455, 0.2786], ["O", 0.8789, 0.8883, 0.2836], ["O", 0.3347, 0.3229, 0.2823], ["O", 0.0643, 0.7251, 0.8888], ["Hf", 0.4792, 0.0364, 0.6582], ["O", 0.5883, 0.6043, 0.4958], ["O", 0.0474, 0.3205, 0.3917], ["O", 0.0745, 0.539, 0.4218], ["N", 0.4996, 0.2115, 0.6188], ["Y", 0.2078, 0.7407, 0.3138], ["Hf", 0.093, 0.6868, 0.8155], ["O", 0.2951, 0.4672, 0.7136], ["O", 0.6817, 0.9941, 0.334], ["Hf", 0.5133, 0.7687, 0.339], ["O", 0.8202, 0.9582, 0.7515], ["N", 0.1017, 0.2881, 0.6165], ["O", 0.386, 0.5667, 0.3303], ["O", 0.2848, 0.9028, 0.6341], ["Y", 0.9144, 0.3867, 0.3119], ["N", 0.2966, 0.3678, 0.3896], ["O", 0.9679, 0.885, 0.6842], ["Y", 0.1158, 0.1698, 0.4306], ["Hf", 0.8306, 0.8804, 0.4558], ["Hf", 0.6335, 0.9147, 0.7332], ["Hf", 0.6809, 0.5223, 0.5361], ["N", 0.3273, 0.5558, 0.4712], ["N", 0.1035, 0.1272, 0.335], ["Y", 0.333, 0.3311, 0.7694], ["O", 0.358, 0.0835, 0.2559], ["O", 0.5322, 0.0025, 0.5783], ["O", 0.8263, 0.3806, 0.3916], ["O", 0.0346, 0.4681, 0.5169], ["O", 0.878, 0.4974, 0.24], ["O", 0.78, 0.1764, 0.5826], ["N", 0.8069, 0.6183, 0.701], ["O", 0.5753, 0.4679, 0.4046], ["Hf", 0.8246, 0.2687, 0.6554], ["O", 0.3177, 0.73, 0.3847], ["Y", 0.3217, 0.9622, 0.4317], ["O", 0.0163, 0.2401, 0.4979], ["O", 0.456, 0.8357, 0.6713], ["Y", 0.5162, 0.056, 0.3052], ["N", 0.612, 0.5489, 0.6131], ["Hf", 0.2391, 0.5201, 0.3916], ["O", 0.8985, 0.5612, 0.7943], ["O", 0.6944, 0.5174, 0.2937], ["O", 0.2538, 0.2267, 0.8546], ["Hf", 0.6188, 0.4003, 0.6566], ["O", 0.6867, 0.8211, 0.6546], ["N", 0.586, 0.8164, 0.4176], ["Y", 0.6145, 0.2968, 0.4165], ["O", 0.704, 0.649, 0.808], ["O", 0.2848, 0.9513, 0.3408], ["Hf", 0.0435, 0.1264, 0.5625], ["Hf", 0.2915, 0.1347, 0.3298], ["O", 0.3269, 0.0342, 0.5177], ["O", 0.1217, 0.5714, 0.7466], ["O", 0.7284, 0.2013, 0.4746], ["O", 0.8856, 0.0119, 0.609], ["Hf", 0.5125, 0.7372, 0.4922], ["Hf", 0.8096, 0.7385, 0.639], ["N", 0.887, 0.6956, 0.5718], ["Hf", 0.6813, 0.0182, 0.4211], ["N", 0.1533, 0.7045, 0.5609], ["Hf", 0.3151, 0.6012, 0.7764], ["O", 0.0074, 0.9824, 0.4957], ["Hf", 0.1332, 0.4352, 0.6681], ["O", 0.2863, 0.1247, 0.413], ["O", 0.8371, 0.7492, 0.3998], ["O", 0.4951, 0.2623, 0.3391], ["O", 0.5382, 0.0711, 0.3984], ["O", 0.6297, 0.6872, 0.3214], ["O", 0.2802, 0.5815, 0.6159], ["N", 0.2697, 0.2862, 0.5134], ["O", 0.9643, 0.2766, 0.7073], ["O", 0.9647, 0.2297, 0.2854], ["N", 0.5477, 0.322, 0.5076], ["O", 0.4234, 0.837, 0.2864], ["Hf", 0.1921, 0.672, 0.4828], ["Y", 0.9844, 0.0946, 0.6936], ["Hf", 0.4139, 0.4217, 0.4583], ["O", 0.6092, 0.3117, 0.8133], ["Hf", 0.896, 0.0468, 0.3219], ["Hf", 0.9328, 0.5406, 0.7117], ["Y", 0.1964, 0.4261, 0.5441], ["N", 0.1681, 0.0693, 0.5996], ["O", 0.3279, 0.0287, 0.8516], ["N", 0.9858, 0.4844, 0.642], ["Hf", 0.3461, 0.7882, 0.5915], ["N", 0.7505, 0.3598, 0.7118], ["Hf", 0.6901, 0.9542, 0.5871], ["N", 0.7138, 0.9246, 0.5077], ["Hf", 0.6224, 0.1828, 0.7622], ["Hf", 0.9541, 0.5536, 0.5682], ["N", 0.119, 0.7887, 0.4578], ["Hf", 0.8187, 0.7129, 0.3183], ["Hf", 0.3503, 0.1896, 0.5581], ["O", 0.2921, 0.74, 0.8217], ["O", 0.9773, 0.6668, 0.3287], ["O", 0.5278, 0.4178, 0.7245], ["Y", 0.1093, 0.8779, 0.5431], ["Hf", 0.6315, 0.2087, 0.5485], ["N", 0.1303, 0.8549, 0.7758], ["Y", 0.9343, 0.6252, 0.4173], ["O", 0.3091, 0.4702, 0.8233], ["O", 0.3836, 0.8165, 0.5024], ["N", 0.5128, 0.7061, 0.7508], ["N", 0.579, 0.0016, 0.7959], ["Hf", 0.6928, 0.4896, 0.7778], ["N", 0.1635, 0.1231, 0.7491], ["N", 0.8733, 0.0362, 0.4074], ["N", 0.6734, 0.0903, 0.6885], ["Y", 0.189, 0.9806, 0.6899], ["Y", 0.4835, 0.6358, 0.6566], ["O", 0.5141, 0.7581, 0.5764], ["O", 0.7468, 0.3914, 0.591], ["Hf", 0.9376, 0.3397, 0.4535], ["Hf", 0.1699, 0.3198, 0.3108], ["H", 0.8305, 0.4294, 0.2122], ["H", 0.6621, 0.3054, 0.2778], ["H", 0.3836, 0.1529, 0.2288], ["H", 0.8029, 0.5092, 0.259], ["H", 0.9908, 0.7187, 0.9101], ["H", 0.5689, 0.6791, 0.7754], ["H", 0.9211, 0.9702, 0.863], ["H", 0.2518, 0.3045, 0.8689]]}, "definitions": "The barrier for holes is the channel's valence edge less the insulator's, and that for electrons is the insulator's conduction edge less the channel's. By our own rule, the glass's valence edge passes over one filled level for every 20 anions, which in oxides usually puts it 0.2 to 0.7 eV under the highest, and with nitrogen can put it further. Its conduction edge passes over up to as many empty levels that are spread over fewer than ten atoms.", "run_times": ["r²SCAN and HSE06 on the channel in our DFT code, 2 runs (3 to 12 atoms): 24 to 45 s each on 16 vCPUs (AMD EPYC, Intel Xeon).", "melt, quench and vibrations of the glass with PET-MAD, 6 runs (104 atoms): 1,529 to 2,790 s each on 4 vCPUs (AMD EPYC).", "r²SCAN relaxation of the glass in our DFT code, 6 runs (104 atoms): 143 to 904 s each on 16 vCPUs (AMD EPYC, Intel Xeon).", "levels of the glass in our DFT code, once with HSE06 and twice with dielectric-dependent PBE0, 6 runs (104 atoms): 432 to 828 s each on 16 vCPUs (AMD EPYC, Intel Xeon).", "melt and quench of the film with PET-MAD, 16 runs (134 atoms): 1,832 to 3,941 s each on 4 vCPUs (AMD EPYC).", "relaxation of the sheet on the film with PET-MAD and D3, 16 runs (170 atoms): 437 to 946 s each on 4 vCPUs (AMD EPYC).", "r²SCAN+rVV10 relaxation of the stack in our DFT code, 16 runs (170 atoms): 100 to 447 s each on 16 vCPUs (AMD EPYC, Intel Xeon)."]}